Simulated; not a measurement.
{"series": "Scattering at the faces of Ir (fcc), with one adsorbed Ti in the cell", "what_changes": "the face", "about": "These values are gathered from the members' own records, and the series may have further members that aren't given here. A pair of members is compared in the methods that have both. The methods disagree on it if two put it in opposite orders, each by more than any stated margin, and it's otherwise too close to tell if one is within that margin. Signs are counted likewise. A percentage is null where the mean size is within the margin. Agreement between methods doesn't show that they're right.", "quantities": [{"quantity": "the defect's cross-section, in Å²", "methods_and_checks": ["Plane-wave PAW DFT in the DFT code gave the probabilities with which the face reflects each Bloch state at the Fermi level of a half-infinite crystal into each other one. Boltzmann's equation then gave what that costs a current along the face, with the crystal's own band velocities and one mean free path for all states. Nothing is fitted. Structures were relaxed in r²SCAN (with rVV10 under a sheet), in cells about 1 nm wide, but for steps and ordered layers. A learned potential first relaxed any defects and roughness, and annealed or melted any cover that was laid at random, which may have ordered. All methods share those structures. Faces and their endings were chosen by their geometry, and not by their energies. drift_lost is 0 for a face that keeps every electron's velocity along it, and 1 for a diffuse one, and it passes 1 where electrons are turned back. One minus it is the specularity that gives a thick film the same resistivity under Fuchs' boundary condition on this crystal's own Fermi surface. That isn't the one that the free-electron formula would fit, nor the share that keeps its wavevector. The added resistivity times the thickness is for one such face on a film that is much thicker than the mean free path, and doesn't depend on that path. Both are means over the current's directions in the face, unless one is named. A point defect's cross-section is the rise in drift_lost over the flat bare face's, times the area for each defect. The atoms are frozen. Left out are roughness on scales beyond the cell, any conduction by surface states or by a covering layer itself, collisions while an electron lingers at the face, and a thin film's own quantised bands. This method missed its lab check. The main method differed from 14 measured rises in resistivity of thin single-crystal films, of 6 elemental metals, by a factor of 1.8 on average (all too low), with a guessed roughness or cover and the other face diffuse. In the one magnet it was over fourfold too low. It differed from 12 measured effects of covering or roughening a face by a factor of 2.0 on average, and on differences between one metal's covers did hardly better than predicting none. Nearly all of those measurements are from one laboratory. No compound has a firm check. Earlier calculations of scattering at faces missed too. For adsorbates in eight small cells, a cutoff of 570 eV, a thicker slab and a denser self-consistent mesh each moved drift_lost by at most 1.5%, four times the summed k-points by at most 3% (but one bare face's by 7%), and a deeper and finer relaxation by at most 6%. Cells 1.5 times as wide moved it by at most 3% for four rough faces and by +13% for an oxidised one, and raised four lone adsorbates' cross-sections by 0 to 23%. A smearing of 0.2 eV can itself change a face's reflections. Quantum wave packets, in tight-binding models fitted to DFT, were run on wide unrelaxed films 4 to 10 nm thick, with a lifetime of 15 fs. Their rise over the bulk's resistivity was the following multiple of this model's for the same finite film: 1.07 to 1.4 for rough Cu(111) and Cu(100), 1.4 to 1.6 for rough Rh(111), 1.6 to 2.4 for rough Mo(100), 0.8 to 0.9 for flat Cu(111), 1.2 to 1.3 for flat Rh(111), and 1.6 to 1.9 for flat Mo(100). On flat Cu(100) they gave a rise of 2 to 4%, where this model gives under 0.5%."], "members": [{"member": "Ir(111)", "note": "It has one in each 102 Å².", "r²SCAN": 19.6, "PBEsol": 17.4, "LAK": 22.6, "PBEsol+SOC": 19.5}, {"member": "Ir(100)", "note": "It has one in each 118 Å².", "r²SCAN": 19.1, "PBEsol": 19.3, "LAK": 18.7, "PBEsol+SOC": 22.0}], "agreement": {"margin": 1.5, "all methods": {"on_each_member's_sign": {"agree": 2, "disagree": 0}, "on_each_pair's_order": {"agree": 0, "disagree": 1}}, "PBEsol against r²SCAN": {"on_each_member's_sign": {"agree": 2, "disagree": 0}, "on_each_pair's_order": {"agree": 0, "disagree": 0, "too_close_to_tell": 1}, "mean_difference": -1.0, "mean_absolute_difference_as_percent_of_the_mean_size": 6.2, "mean_absolute_difference_in_changes_between_members_as_percent_of_their_mean_size": null}, "LAK against r²SCAN": {"on_each_member's_sign": {"agree": 2, "disagree": 0}, "on_each_pair's_order": {"agree": 0, "disagree": 0, "too_close_to_tell": 1}, "mean_difference": 1.3, "mean_absolute_difference_as_percent_of_the_mean_size": 8.8, "mean_absolute_difference_in_changes_between_members_as_percent_of_their_mean_size": null}, "PBEsol+SOC against r²SCAN": {"on_each_member's_sign": {"agree": 2, "disagree": 0}, "on_each_pair's_order": {"agree": 0, "disagree": 0, "too_close_to_tell": 1}, "mean_difference": 1.4, "mean_absolute_difference_as_percent_of_the_mean_size": 7.8, "mean_absolute_difference_in_changes_between_members_as_percent_of_their_mean_size": null}}}, {"quantity": "the rise in resistivity times thickness for one defect on each nm², in µΩ cm nm", "methods_and_checks": ["Plane-wave PAW DFT in the DFT code gave the probabilities with which the face reflects each Bloch state at the Fermi level of a half-infinite crystal into each other one. Boltzmann's equation then gave what that costs a current along the face, with the crystal's own band velocities and one mean free path for all states. Nothing is fitted. Structures were relaxed in r²SCAN (with rVV10 under a sheet), in cells about 1 nm wide, but for steps and ordered layers. A learned potential first relaxed any defects and roughness, and annealed or melted any cover that was laid at random, which may have ordered. All methods share those structures. Faces and their endings were chosen by their geometry, and not by their energies. drift_lost is 0 for a face that keeps every electron's velocity along it, and 1 for a diffuse one, and it passes 1 where electrons are turned back. One minus it is the specularity that gives a thick film the same resistivity under Fuchs' boundary condition on this crystal's own Fermi surface. That isn't the one that the free-electron formula would fit, nor the share that keeps its wavevector. The added resistivity times the thickness is for one such face on a film that is much thicker than the mean free path, and doesn't depend on that path. Both are means over the current's directions in the face, unless one is named. A point defect's cross-section is the rise in drift_lost over the flat bare face's, times the area for each defect. The atoms are frozen. Left out are roughness on scales beyond the cell, any conduction by surface states or by a covering layer itself, collisions while an electron lingers at the face, and a thin film's own quantised bands. This method missed its lab check. The main method differed from 14 measured rises in resistivity of thin single-crystal films, of 6 elemental metals, by a factor of 1.8 on average (all too low), with a guessed roughness or cover and the other face diffuse. In the one magnet it was over fourfold too low. It differed from 12 measured effects of covering or roughening a face by a factor of 2.0 on average, and on differences between one metal's covers did hardly better than predicting none. Nearly all of those measurements are from one laboratory. No compound has a firm check. Earlier calculations of scattering at faces missed too. For adsorbates in eight small cells, a cutoff of 570 eV, a thicker slab and a denser self-consistent mesh each moved drift_lost by at most 1.5%, four times the summed k-points by at most 3% (but one bare face's by 7%), and a deeper and finer relaxation by at most 6%. Cells 1.5 times as wide moved it by at most 3% for four rough faces and by +13% for an oxidised one, and raised four lone adsorbates' cross-sections by 0 to 23%. A smearing of 0.2 eV can itself change a face's reflections. Quantum wave packets, in tight-binding models fitted to DFT, were run on wide unrelaxed films 4 to 10 nm thick, with a lifetime of 15 fs. Their rise over the bulk's resistivity was the following multiple of this model's for the same finite film: 1.07 to 1.4 for rough Cu(111) and Cu(100), 1.4 to 1.6 for rough Rh(111), 1.6 to 2.4 for rough Mo(100), 0.8 to 0.9 for flat Cu(111), 1.2 to 1.3 for flat Rh(111), and 1.6 to 1.9 for flat Mo(100). On flat Cu(100) they gave a rise of 2 to 4%, where this model gives under 0.5%."], "members": [{"member": "Ir(111)", "note": "It has one in each 102 Å².", "r²SCAN": 1.15, "PBEsol": 1.02, "LAK": 1.34, "PBEsol+SOC": 1.22}, {"member": "Ir(100)", "note": "It has one in each 118 Å².", "r²SCAN": 1.42, "PBEsol": 1.42, "LAK": 1.41, "PBEsol+SOC": 1.69}], "agreement": {"margin": 0.2, "all methods": {"on_each_member's_sign": {"agree": 2, "disagree": 0}, "on_each_pair's_order": {"agree": 0, "disagree": 0, "too_close_to_tell": 1}}, "PBEsol against r²SCAN": {"on_each_member's_sign": {"agree": 2, "disagree": 0}, "on_each_pair's_order": {"agree": 1, "disagree": 0}, "mean_difference": -0.065, "mean_absolute_difference_as_percent_of_the_mean_size": 5.1, "mean_absolute_difference_in_changes_between_members_as_percent_of_their_mean_size": 48.1}, "LAK against r²SCAN": {"on_each_member's_sign": {"agree": 2, "disagree": 0}, "on_each_pair's_order": {"agree": 0, "disagree": 0, "too_close_to_tell": 1}, "mean_difference": 0.09, "mean_absolute_difference_as_percent_of_the_mean_size": 7.8, "mean_absolute_difference_in_changes_between_members_as_percent_of_their_mean_size": 74.1}, "PBEsol+SOC against r²SCAN": {"on_each_member's_sign": {"agree": 2, "disagree": 0}, "on_each_pair's_order": {"agree": 1, "disagree": 0}, "mean_difference": 0.17, "mean_absolute_difference_as_percent_of_the_mean_size": 13.2, "mean_absolute_difference_in_changes_between_members_as_percent_of_their_mean_size": 74.1}}}]}